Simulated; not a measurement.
{"property": "adsorption energy beyond DFT", "adsorbate": "NH3", "adsorbate_name": "ammonia", "adsorbate_formula": "H3N", "surface": "bare Cu(111)", "series": ["Adsorption of the hydrides of C, N, O and F on bare Cu(111), changing the element", "Adsorption of the hydrides of group 15 on bare Cu(111), changing the element", "Adsorption of ammonia and the methylamines on bare Cu(111), changing the number of methyl groups", "Adsorption of ammonia and the primary amines, RNH2, on bare Cu(111), changing the group R", "Adsorption of NHx on bare Cu(111), changing the number of H", "Adsorption of NH3 on the close-packed faces of bare metals, changing the metal", "Adsorption of NH3 on bare Cu, changing the face", "Adsorption of NH3 on the metals, nitrides and oxides that meet in selective deposition, changing the surface"], "definition": "The energy of the slab with one adsorbate, less those of the relaxed clean slab and the free adsorbate, so that a negative one means binding. It has no zero-point, thermal or spin–orbit term.", "slab": "The slab was cut from the bulk crystal, with 4 atomic layers. The lowest 2 are held at the bulk's places. Its cell has 64 Cu, and one adsorbate on one side, which is 1.14 per nm².", "structures": "A value beyond DFT is from single points on r²SCAN+rVV10's lattice and structures, and not at its own minimum. The structure with the adsorbate is the lowest found in which it stays whole, from poses that learned potentials proposed. Its N is bonded to 1 Cu of the surface.", "methods": {"RPA": "Exact exchange and the RPA's correlation on PBEsol's orbitals, with PAW, cutoffs of 570 eV for the orbitals and 200 eV for the response, and the DFT code's own corrections for that cutoff and for the mesh. It takes the whole slab, without spin, in a cell 22 Å high, with a shifted 2×2 mesh, and the free adsorbate in a box. The slab has Fermi–Dirac smearing of 0.1 eV.", "the functionals": "Plane-wave PAW DFT, with a dipole correction and Gaussian smearing of 0.2 eV, extrapolated to none. r²SCAN+rVV10 relaxed the slabs at a cutoff of 570 eV with a shifted 2×2 mesh, and their energies are single points with a shifted 4×4 mesh. rev-vdW-DF2, vdW-DF2 and RPBE each relaxed the lowest structure and its references again, with no search of its own (so a looser form may be lower in it) and with the slab scaled to its own lattice, at 510 eV (570 for vdW-DF2). The free adsorbate is in a box, at Γ with 0.01 eV of smearing. The DFT code's cutoffs are the middle of a smooth edge, and its single points have its search for lower electronic states. The slab's runs have no spin."}, "known_errors": {"beyond DFT": "Against 16 measured energies of NH₃ and small organic molecules on Cu, Ag, Au and Pt, RPA erred by 0.12 eV (18%) on average, and missed our marks for changes between like cases; r²SCAN+rVV10 erred by 0.22 eV (31%) in the same cases. In tests of convergence alone, a finer mesh or a higher response cutoff moved the RPA by 0.01 eV (1%) on average.", "the functionals": "Against 16 measured energies of NH₃ and small organic molecules on Cu, Ag, Au and Pt, r²SCAN+rVV10 failed our check. It missed them by 0.22 eV on average (31% of their mean), always binding too strongly, and changes between like cases by 0.22 eV (42%). The other methods' errors in the energies were 11% in rev-vdW-DF2, 34% in vdW-DF2 and 55% in RPBE (4 cases). Against the RPA on its own structures, on Cu, Ru, Mo and TiN, r²SCAN+rVV10 bound molecules more strongly by 0.42 eV on average (44%, in 38 cases), and atoms and radicals by 0.45 eV (12%, in 17). rev-vdW-DF2 did so by 21% and 13%. In 70 random cases, two searches that were at least as thorough as this one differed by over 0.05 eV in five (by up to 1.2 eV, or about 50%), and in a sixth only one of them found a minimum with the molecule whole. So a lower structure is missed in a few per cent or more. In 25 cases, 1.3 to 2 times the area moved the energy by 0.02 eV on average (1%), and 0.19 at most. On ten metallic faces two more held layers moved CO's and O's energies by 0.06 eV on average (2%), and by 0.13 at most."}, "adsorption_energy_eV": {"RPA": -0.58, "r²SCAN+rVV10": -0.81, "rev-vdW-DF2": -0.68, "vdW-DF2": -0.49, "RPBE": -0.28}, "agreement": "All the methods agree on the sign.", "structure": {"about": "In Å, from the slab's nearest atom, with z along the outward normal.", "cell_ang": [[10.07, 0.0, 0.0], [-5.035, 8.721, 0.0], [0.0, 0.0, 23.0]], "adsorbate": ["N -0.01 0.00 2.08", "H -0.79 -0.54 2.44", "H 0.85 -0.40 2.45", "H -0.09 0.95 2.44"], "nearest_atoms_of_the_slab": ["Cu 0.00 0.00 0.00", "Cu -1.27 2.21 -0.18", "Cu -1.28 -2.20 -0.18", "Cu 2.54 0.00 -0.18", "Cu -2.54 0.00 -0.18", "Cu 1.27 2.20 -0.18", "Cu 1.27 -2.20 -0.18", "Cu 0.00 4.37 -0.15", "Cu -3.78 -2.18 -0.15", "Cu 3.78 -2.18 -0.15"]}, "run_times": ["the RPA on PBEsol's orbitals, in the DFT code, 2 runs (64 to 68 atoms): 107 to 125 s each on one H200.", "the RPA on PBEsol's orbitals, for the free adsorbate, in the DFT code (4 atoms): 13 s on one H100."]}